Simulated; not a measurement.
{"material": "amorphous Sc₀.₇Ge₀.₃O₁.₆₅ on GaN", "family": "amorphous insulators on GaN and silicon carbide", "design": {"channel": "GaN", "host": "Sc", "guest": "Ge", "share": 0.3, "nitrogen": 0}, "what": "one cell of amorphous Sc₀.₇Ge₀.₃O₁.₆₅", "formula": "Sc28Ge12O66", "method": "Quenched from the melt with the learned potential PET-MAD, which also gave the vibrations, and relaxed with its cell in r²SCAN (our DFT code). The gap with vibrations is from one snapshot, so its difference from the gap at rest is noisy. A gap is at Γ. It passes over one filled level for every 20 anions, and up to as many empty ones that are spread over fewer than ten atoms. Our DFT code is version 0.2.0, and VASP is version 6.6.1, in our patched build r10. PET-MAD gives forces in two ways, as the gradient of its energy and by a quicker direct prediction, which needn't agree with it. This cell was quenched with the gradient, and the glasses in the method's own check against measurements with the direct forces. The optical permittivity is from r²SCAN in VASP.", "check_against_measurements": {"summary": "Barriers for holes were compared with 18 photoemission values from three groups, mostly of simple oxides on GaN. A change of insulator within one group's values was 0.63 eV off, against 1.03 eV for predicting no change, but among the metal oxides alone it was hardly better than predicting no change. Barriers for electrons failed the same check (1.6 eV off, no better than no change), and oxynitrides, the interface's own dipole and the other properties are unchecked.", "properties": {"barrier for holes": {"bar": "missed, with an error in a change of 0.63 eV, where 0.5 was allowed and predicting no change gives 1.03", "least_change_taken_as_resolved": "0.65 eV"}}, "failed": {"barrier for electrons": "an error in a change of 1.63 eV, against a bar of 0.50 and 1.60 for predicting no change"}}, "known_limit": "Against 12 measured cases on GaN and SiC, ten of this method's conduction edges were within about 0.8 eV, as often high as low. MgO's was about 3 eV too low, and that of an oxide of Al and Ti 1.5 eV too high. So a change in the barrier for electrons between insulators was no better than predicting none.", "caveats": ["By our own rule, a cell is partly crystallised if its cations' strongest Bragg peak is over half a perfect crystal's. Glassy ones have 0.15 to 0.4 of it, and some lie between.", "The hybrid's gaps of these glasses can miss those of real films by about 2 eV either way. Silica's is 9.9 eV against a measured 8.9 (Afanas'ev and Stesmans, 2000), and MgO's barriers on GaN are 2.3 eV for holes and 0.1 for electrons, against a measured 1.2 and 2.8 (Supardan and colleagues, 2019)."], "quench_ps": 14.4, "partly_crystallised": false, "density_g_cm3": 3.933, "optical_permittivity_zz": 3.742, "gap_ev": {"r2scan": 4.418, "hse06": 5.531, "dielectric_dependent_pbe0": 6.457, "dielectric_dependent_pbe0_with_vibrations": 5.988}, "cations": {"Ge": {"anions_around": 4.417, "median_bond_angstrom": 1.774}, "Sc": {"anions_around": 5.964, "median_bond_angstrom": 2.115}}, "largest_force_left_ev_angstrom": 0.015, "structure_from_learned_potential": {"lattice_angstrom": [[11.089, 0.0, 0.0], [0.0, 11.089, 0.0], [0.0, 0.0, 11.089]], "sites_fractional": [["O", 0.4744, 0.2955, 0.8217], ["Ge", 0.4513, 0.5576, 0.768], ["Sc", 0.8685, 0.872, 0.3569], ["Sc", 0.1489, 0.5377, 0.1141], ["Ge", 0.7821, 0.6084, 0.1803], ["Ge", 0.6155, 0.7752, 0.0684], ["O", 0.9527, 0.9968, 0.4793], ["O", 0.2065, 0.5832, 0.371], ["O", 0.475, 0.1968, 0.5964], ["O", 0.532, 0.3871, 0.127], ["O", 0.1497, 0.2816, 0.7248], ["O", 0.0878, 0.2186, 0.3769], ["Sc", 0.6094, 0.0253, 0.3005], ["Sc", 0.4529, 0.8702, 0.8595], ["O", 0.4621, 0.7614, 0.0189], ["Sc", 0.8225, 0.8473, 0.8834], ["Ge", 0.1368, 0.7965, 0.9333], ["Sc", 0.6363, 0.5262, 0.4996], ["Ge", 0.2709, 0.7332, 0.3706], ["Sc", 0.3477, 0.5094, 0.4821], ["O", 0.8029, 0.9095, 0.7034], ["O", 0.2248, 0.5897, 0.6241], ["O", 0.1671, 0.7181, 0.0697], ["O", 0.2691, 0.8923, 0.9407], ["O", 0.6452, 0.1994, 0.3764], ["Ge", 0.2903, 0.7367, 0.6301], ["Sc", 0.3035, 0.0794, 0.0085], ["O", 0.8174, 0.0002, 0.9828], ["O", 0.6157, 0.6505, 0.177], ["Sc", 0.5464, 0.1411, 0.7825], ["O", 0.4687, 0.9989, 0.4177], ["O", 0.5144, 0.9543, 0.6977], ["Sc", 0.1399, 0.5181, 0.788], ["O", 0.3273, 0.5088, 0.0909], ["O", 0.6472, 0.1472, 0.1592], ["Sc", 0.6749, 0.3161, 0.2071], ["O", 0.6661, 0.723, 0.5769], ["Sc", 0.9695, 0.0372, 0.0651], ["Sc", 0.4179, 0.3857, 0.9837], ["O", 0.6269, 0.9069, 0.1576], ["O", 0.6832, 0.1808, 0.8987], ["O", 0.0239, 0.4669, 0.651], ["O", 0.1252, 0.3637, 0.1765], ["Sc", 0.8814, 0.0723, 0.6409], ["Sc", 0.1144, 0.9378, 0.5431], ["O", 0.634, 0.8616, 0.9171], ["O", 0.9257, 0.225, 0.0133], ["O", 0.2253, 0.8654, 0.2938], ["O", 0.8323, 0.733, 0.2641], ["Sc", 0.3447, 0.3053, 0.6959], ["O", 0.6912, 0.1085, 0.6227], ["O", 0.5576, 0.5398, 0.8809], ["O", 0.3105, 0.118, 0.7373], ["O", 0.7977, 0.5347, 0.5921], ["O", 0.9168, 0.2355, 0.5376], ["O", 0.0035, 0.8766, 0.9551], ["O", 0.1566, 0.7676, 0.4972], ["Sc", 0.1087, 0.284, 0.0061], ["O", 0.3802, 0.7016, 0.2538], ["Sc", 0.4674, 0.5434, 0.2063], ["Sc", 0.0917, 0.3196, 0.5356], ["O", 0.0041, 0.4509, 0.4246], ["O", 0.7583, 0.4768, 0.0822], ["O", 0.9582, 0.5447, 0.1906], ["Sc", 0.3812, 0.024, 0.5855], ["O", 0.7584, 0.4984, 0.3214], ["O", 0.6789, 0.3564, 0.5685], ["O", 0.8056, 0.3985, 0.8379], ["O", 0.126, 0.1089, 0.9205], ["O", 0.4042, 0.7106, 0.7523], ["O", 0.4742, 0.0464, 0.9256], ["Ge", 0.1803, 0.2362, 0.2497], ["Sc", 0.9236, 0.1485, 0.365], ["Sc", 0.6455, 0.0378, 0.0201], ["Sc", 0.8531, 0.3726, 0.6537], ["O", 0.4971, 0.4927, 0.3807], ["O", 0.9113, 0.0115, 0.2389], ["O", 0.9296, 0.735, 0.5401], ["O", 0.2698, 0.3598, 0.5321], ["O", 0.716, 0.9417, 0.42], ["O", 0.0585, 0.0296, 0.6916], ["O", 0.3704, 0.9898, 0.1478], ["O", 0.2932, 0.2595, 0.0003], ["O", 0.8641, 0.292, 0.2639], ["Sc", 0.3204, 0.0283, 0.319], ["Ge", 0.8257, 0.248, 0.894], ["Ge", 0.8119, 0.6875, 0.6356], ["Sc", 0.7368, 0.5469, 0.9166], ["O", 0.1324, 0.6987, 0.8119], ["O", 0.1333, 0.1257, 0.1411], ["O", 0.8979, 0.2059, 0.7615], ["O", 0.2348, 0.0473, 0.4831], ["O", 0.4819, 0.5049, 0.6217], ["O", 0.8224, 0.6755, 0.794], ["Ge", 0.6196, 0.2172, 0.5289], ["Ge", 0.1532, 0.1277, 0.768], ["O", 0.2698, 0.8878, 0.6637], ["O", 0.0994, 0.4596, 0.9546], ["Ge", 0.9118, 0.4385, 0.2985], ["Sc", 0.6569, 0.9088, 0.5925], ["Sc", 0.3211, 0.8152, 0.1251], ["Sc", 0.0613, 0.6029, 0.514], ["O", 0.3234, 0.4702, 0.813], ["O", 0.7651, 0.7088, 0.024], ["O", 0.3265, 0.2073, 0.2857], ["O", 0.3808, 0.7171, 0.4953]]}, "structure_after_r2scan": {"lattice_angstrom": [[10.991, -0.384, -0.373], [-0.384, 11.126, -0.142], [-0.373, -0.142, 11.03]], "sites_fractional": [["O", 0.4823, 0.2986, 0.8295], ["Ge", 0.4546, 0.5663, 0.7724], ["Sc", 0.8179, 0.8958, 0.3018], ["Sc", 0.1618, 0.5349, 0.132], ["Ge", 0.7741, 0.6098, 0.1889], ["Ge", 0.6217, 0.7775, 0.0618], ["O", 0.9263, 0.9892, 0.4574], ["O", 0.2493, 0.5652, 0.3278], ["O", 0.4652, 0.1947, 0.6055], ["O", 0.5404, 0.4004, 0.1431], ["O", 0.1506, 0.272, 0.7321], ["O", 0.0931, 0.2285, 0.3743], ["Sc", 0.564, 0.0275, 0.2866], ["Sc", 0.4466, 0.8749, 0.8587], ["O", 0.4641, 0.7664, 0.0168], ["Sc", 0.8141, 0.8509, 0.8805], ["Ge", 0.1327, 0.7906, 0.9362], ["Sc", 0.6408, 0.5317, 0.5137], ["Ge", 0.2763, 0.7251, 0.3622], ["Sc", 0.3495, 0.5072, 0.4825], ["O", 0.7839, 0.8948, 0.6829], ["O", 0.2147, 0.5818, 0.6209], ["O", 0.1749, 0.7081, 0.0652], ["O", 0.2689, 0.8945, 0.9496], ["O", 0.6062, 0.2011, 0.3764], ["Ge", 0.2804, 0.7308, 0.6237], ["Sc", 0.3177, 0.0793, 0.0215], ["O", 0.8293, 0.0115, 0.9643], ["O", 0.6193, 0.657, 0.1759], ["Sc", 0.5408, 0.1431, 0.7895], ["O", 0.448, 0.9887, 0.4339], ["O", 0.4996, 0.9535, 0.6974], ["Sc", 0.1501, 0.5174, 0.7983], ["O", 0.3411, 0.5146, 0.0854], ["O", 0.6354, 0.1456, 0.1619], ["Sc", 0.6603, 0.3091, 0.233], ["O", 0.6626, 0.7206, 0.5539], ["Sc", 0.9881, 0.0403, 0.0526], ["Sc", 0.435, 0.396, 0.9886], ["O", 0.6606, 0.9074, 0.1604], ["O", 0.6909, 0.1864, 0.9047], ["O", 0.0235, 0.454, 0.6656], ["O", 0.154, 0.351, 0.171], ["Sc", 0.8676, 0.0692, 0.6231], ["Sc", 0.0778, 0.9052, 0.5356], ["O", 0.6305, 0.873, 0.9149], ["O", 0.949, 0.2293, 0.007], ["O", 0.2233, 0.8468, 0.2775], ["O", 0.8535, 0.7312, 0.2669], ["Sc", 0.3441, 0.3013, 0.7029], ["O", 0.6789, 0.1012, 0.61], ["O", 0.5634, 0.5506, 0.8903], ["O", 0.3046, 0.1115, 0.7411], ["O", 0.8242, 0.5584, 0.5846], ["O", 0.915, 0.2313, 0.531], ["O", 0.0038, 0.8703, 0.9562], ["O", 0.1499, 0.7406, 0.4737], ["Sc", 0.1322, 0.2891, 0.9963], ["O", 0.4082, 0.725, 0.2642], ["Sc", 0.4649, 0.5539, 0.2204], ["Sc", 0.0896, 0.3235, 0.542], ["O", 0.0078, 0.4549, 0.4343], ["O", 0.7753, 0.496, 0.0763], ["O", 0.9919, 0.5325, 0.1994], ["Sc", 0.3572, 0.0171, 0.5886], ["O", 0.7671, 0.4993, 0.3152], ["O", 0.6773, 0.3566, 0.5712], ["O", 0.8154, 0.4024, 0.8383], ["O", 0.1325, 0.1028, 0.9236], ["O", 0.3992, 0.7115, 0.7538], ["O", 0.4785, 0.049, 0.9341], ["Ge", 0.1982, 0.2344, 0.2597], ["Sc", 0.9278, 0.1496, 0.3565], ["Sc", 0.6632, 0.0423, 0.0202], ["Sc", 0.8523, 0.3732, 0.6553], ["O", 0.5017, 0.4945, 0.3915], ["O", 0.9103, 0.028, 0.215], ["O", 0.9525, 0.762, 0.5823], ["O", 0.271, 0.3588, 0.5413], ["O", 0.6821, 0.9464, 0.4015], ["O", 0.0435, 0.022, 0.6815], ["O", 0.3982, 0.9917, 0.1708], ["O", 0.3137, 0.2555, 0.0051], ["O", 0.854, 0.292, 0.2678], ["Sc", 0.2919, 0.0187, 0.3216], ["Ge", 0.8375, 0.2533, 0.8916], ["Ge", 0.8083, 0.7253, 0.6371], ["Sc", 0.7485, 0.5549, 0.912], ["O", 0.1231, 0.6926, 0.8114], ["O", 0.1641, 0.1015, 0.16], ["O", 0.8872, 0.2068, 0.7522], ["O", 0.2061, 0.0202, 0.4762], ["O", 0.4901, 0.5147, 0.6291], ["O", 0.8084, 0.6836, 0.7909], ["Ge", 0.6026, 0.2148, 0.5316], ["Ge", 0.148, 0.1171, 0.7682], ["O", 0.247, 0.8751, 0.664], ["O", 0.1103, 0.4563, 0.9569], ["Ge", 0.9182, 0.4397, 0.2962], ["Sc", 0.615, 0.9061, 0.5615], ["Sc", 0.3334, 0.8134, 0.1272], ["Sc", 0.0244, 0.6013, 0.547], ["O", 0.3303, 0.468, 0.8127], ["O", 0.7634, 0.7234, 0.0169], ["O", 0.3394, 0.2036, 0.3178], ["O", 0.3796, 0.7187, 0.5017]]}, "run_times": ["r²SCAN and HSE06 on the channel's crystal in our DFT code (4 atoms): 11 s on 16 vCPUs (Intel Xeon).", "melt and quench of the insulator on the channel with PET-MAD, 10 runs (291 atoms): 584 to 1,786 s each on 16 vCPUs (AMD EPYC, Intel Xeon).", "r²SCAN relaxation of the stack in our DFT code, 10 runs (381 atoms): 307 to 1,155 s each on 16 vCPUs (AMD EPYC, Intel Xeon).", "melt, quench and vibrations of the glass with PET-MAD, on its energy's gradient, 6 runs (106 atoms): 1,898 to 2,039 s each on 4 vCPUs (Intel Xeon).", "r²SCAN relaxation of the glass in our DFT code, 6 runs (106 atoms): 82 to 439 s each on 16 vCPUs (AMD EPYC, Intel Xeon).", "levels of the glass in our DFT code, once with HSE06 and twice with dielectric-dependent PBE0, 6 runs (106 atoms): 252 to 472 s each on 16 vCPUs (AMD EPYC, Intel Xeon)."]}